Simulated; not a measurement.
{"formula": "KHoW2O8", "space_group": "C2/c", "property": "lattice thermal conductivity", "of": {"temperature_K": 300}, "method": {"name": "the phonons' Boltzmann equation with three-phonon, four-phonon and isotope scattering, and wave-like tunnelling between branches, on forces from r²SCAN", "program": "Our DFT code, phono3py 4.13 and FourPhonon 1.3, with our own scripts for the force constants", "known_error": "In our test of r²SCAN near 300 K on 44 crystals that are bonded in three dimensions, it lay typically 13% above single crystals' measured values and 50% above polycrystals', and one in ten was off by a factor of 2."}, "notes": ["The crystal is taken as perfectly ordered, and any mixing of its elements on one kind of site, as in a solid solution, would usually lower the conductivity, and greatly if their masses differ widely.", "The conductivity is a mean over directions, for the perfect lattice as it is at 0 K, whether or not that survives to this temperature.", "The force constants were fitted to the forces in 70 randomly displaced supercells, with Born charges found by perturbation theory in our DFT code with r²SCAN.", "The strongest bonds set the cubic forces' share, which says little of a loosely held atom.", "The carriers' medians are weighted by the heat that each mode carries, and that of the free path needn't be the product of the other two. These medians follow whichever modes still carry the heat, so more scattering can raise them.", "Branches are counted from the lowest at each wavevector.", "The phonons' mesh has 250 wavevectors, and a listed mode's share of the heat is that of all its equivalent wavevectors together. The modes nearest Γ also stand for the longer waves that the mesh misses, so their shares, and those of the lowest frequencies, depend on the mesh.", "Tunnelling between branches is in the conductivity, and is left out of the shares of the heat and of the medians.", "The 4f levels of Ho, which scatter phonons and hold heat in a real crystal, are left out.", "Wavevectors q are in the reciprocal axes of the conventional cell. After ≡ comes the shortest equivalent one.", "Our tests of these vibrations against measurement had no crystal with a partly filled 4f shell in the core.", "The values leave out spin–orbit coupling.", "The remaining notes are on the crystal's structure and ground state.", "Ho is calculated as trivalent, with its 4f electrons held in the core, so their moment and levels are left out. Its PAW file is pslibrary's, regenerated with an added f projector that was set by agreement with VASP.", "The gap in r²SCAN is usually too narrow, but the 4f levels that are left out, above all Pr's and Tb's, can really lie inside a wide gap, and make the real one narrower still.", "The ground state's values with spin–orbit coupling are our DFT code's without it, plus the changes that VASP finds in r²SCAN, since our DFT code can't add it with our PAW files that hold 4f electrons in the core."], "caution": "Some of these results are doubtful; see the notes after them.", "values": {"conductivity_W_per_m_K": 2.6, "conductivity_by_axis_W_per_m_K": {"a": 2.3, "b": 2.1, "c": 3.2}, "principal_conductivities_W_per_m_K": [2.1, 2.2, 3.4], "isotopically_pure_conductivity_W_per_m_K": 2.6, "conductivity_in_100_nm_grains_W_per_m_K": 2.1, "conductivity_by_axis_within_one_100_nm_grain_W_per_m_K": {"a": 2.0, "b": 1.5, "c": 2.8}, "frequency_below_which_heat_is_carried_in_100_nm_grains_cm-1": {"50%": 64, "90%": 350}, "percent_of_heat_by_the_lowest_three_branches_in_100_nm_grains": 57, "lattice_thermal_diffusivity_mm2_per_s": 1.1, "isochoric_heat_capacity_MJ_per_m3_K": 2.4, "heat_carriers": {"median_free_path_nm": 14, "median_speed_km_per_s": 2.3, "median_lifetime_ps": 6.1, "percent_of_heat_capacity_that_carries_half_the_heat": 1.2}, "frequency_below_which_heat_is_carried_cm-1": {"50%": 55, "90%": 319}, "percent_of_heat_by_frequency_cm-1": {"0 to 50": 44, "50 to 100": 28, "100 to 150": 8, "150 to 200": 3, "200 to 250": 3, "250 to 300": 3, "300 to 350": 3, "350 to 400": 2, "400 to 450": 1, "over 450": 5}, "percent_of_heat_by_branch": {"1": 16, "2": 28, "3": 21, "4": 4, "5": 2, "6": 1, "7 to 72": 29}, "modes_that_carry_the_most_heat": [{"branch": 3, "at": "q = (0, 1/5, 0)", "equivalent_wavevectors": 2, "frequency_cm-1": 32, "speed_km_per_s": 4.9, "lifetime_ps": 35, "percent_of_heat": 5.4}, {"branch": 2, "at": "q = (1/5, 1/5, 0)", "equivalent_wavevectors": 4, "frequency_cm-1": 27, "speed_km_per_s": 2.5, "lifetime_ps": 37, "percent_of_heat": 3.5}, {"branch": 3, "at": "q = (1/5, 0, 0)", "equivalent_wavevectors": 2, "frequency_cm-1": 40, "speed_km_per_s": 4.8, "lifetime_ps": 12, "percent_of_heat": 2.5}, {"branch": 2, "at": "q = (0, 1/5, 0)", "equivalent_wavevectors": 2, "frequency_cm-1": 19, "speed_km_per_s": 2.8, "lifetime_ps": 42, "percent_of_heat": 2.1}, {"branch": 3, "at": "q = (1/5, 1/5, −1/5)", "equivalent_wavevectors": 4, "frequency_cm-1": 51, "speed_km_per_s": 4.1, "lifetime_ps": 7.5, "percent_of_heat": 2.0}, {"branch": 3, "at": "q = (1/5, 1/5, 0)", "equivalent_wavevectors": 4, "frequency_cm-1": 48, "speed_km_per_s": 4.4, "lifetime_ps": 6.7, "percent_of_heat": 1.9}, {"branch": 1, "at": "q = (1/5, 1/5, 0)", "equivalent_wavevectors": 4, "frequency_cm-1": 26, "speed_km_per_s": 2.7, "lifetime_ps": 17, "percent_of_heat": 1.8}, {"branch": 3, "at": "q = (1/5, 0, −1/5)", "equivalent_wavevectors": 2, "frequency_cm-1": 40, "speed_km_per_s": 4.5, "lifetime_ps": 8.9, "percent_of_heat": 1.8}], "heat_capacity_weighted_anharmonic_linewidth_percent_of_frequency": 2.0, "cubic_forces_at_classical_thermal_displacements_percent_of_harmonic": 14, "four_phonon_percent_of_heat_carrying_phonons_scattering": 9, "tunnelling_percent_of_conductivity": 13}, "structure": {"cell": {"a": 10.626, "b": 10.318, "c": 7.532, "beta": 130.8}, "sites": [["K", "4e", 0, 0.2006, 0.25], ["Ho", "4e", 0, 0.7721, 0.25], ["W", "8f", 0.1971, 0.5005, 0.7362], ["O", "8f", 0.0235, 0.3914, 0.9701], ["O", "8f", 0.1252, 0.0816, 0.6883], ["O", "8f", 0.1916, 0.4238, 0.444], ["O", "8f", 0.2248, 0.1579, 0.1243]], "relaxed_in": "r²SCAN", "starting_structure": "a calculated one from the Materials Project"}, "ground_state": {"method": "r²SCAN", "program": "our DFT code", "energy_above_hull_meV_per_atom": 0, "magnetic_order_without_4f_moments": "none"}, "notes_on_the_results": {"notes": ["The direction of the lowest principal value lies along b.", "The conductivity would be 10% higher without four-phonon scattering, and unchanged in the relaxation-time approximation.", "Our own correction for the longest sound waves, which phono3py's mesh samples poorly, gives 12% of the conductivity.", "The grains' walls are taken to scatter every phonon. The conductivity in grains includes 0.33 W/(m K) of tunnelling, which was calculated again with the walls' scattering added to the modes' widths. The values by axis within one grain include tunnelling.", "Tunnelling isn't calculated again for the mean values without four-phonon scattering and with one isotope of each element, but is held at 0.33 W/(m K).", "By the fitted force constants, the lowest optical mode at Γ is 72 cm⁻¹, with 50% of its kinetic energy on Ho and 39% on W; and the lowest mode of the waves that double the cell, at the zone-boundary point q = (1, 0, 0) ≡ (0, 1, 0), is 33 cm⁻¹, with 53% of its kinetic energy on W, 28% on Ho and 18% on O. Under 40 cm⁻¹ the fit can be off by tens of cm⁻¹, and can hide a weak instability. A mode can be low because its atoms are heavy, so these shares needn't show which atom is held most loosely.", "A separate calculation of its harmonic spectrum, by frozen waves, found no imaginary mode at its own wavevectors."]}, "run_times": {"this_property": ["Drawing of randomly displaced supercells: 2 s on 4 vCPUs (Intel Xeon).", "Our DFT code, r²SCAN single point, 74 runs: from 6 s (72 atoms, 4 k-points) to 34 s (120 atoms, 6 k-points) on 16 vCPUs, summing to 19 min.", "Our DFT code, r²SCAN DFPT permittivity and Born charges with their ground state (24 atoms, 3×3×3 k-mesh, 4×4×4 k-mesh for the field's response in a reduced basis): 3.2 min on 16 vCPUs (AMD EPYC).", "phono3py and FourPhonon, phonon Boltzmann transport with three-phonon scattering and randomly sampled four-phonon processes, after a fit of force constants to given forces (24 atoms, 250 three-phonon q-points): 6.6 min on 16 vCPUs (AMD EPYC).", "Together these used 7.6 vCPU-hours."]}}